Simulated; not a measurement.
{"formula": "Ca6Ag2Au", "space_group": "Immm", "property": "Mössbauer parameters", "of": {"nucleus": "197Au"}, "method": {"name": "r²SCAN", "program": "dft", "known_error": "Those of linear gold(I) were 11 to 38% too small, and those of square-planar gold(III) up to 1.9 mm/s off, most of all where the measured one is near zero."}, "notes": ["Spin–orbit coupling is left out, which can move the gradients at and beside Au. In our tests it moved some heavy elements' by next to nothing, and Bi's in Bi₂Se₃ by over half.", "The line was fitted to shifts from −1.47 to +2.45 mm/s, so one outside that range may be further off."], "caution": "Some of these results are doubtful; see the notes after them.", "structure": {"cell": {"a": 9.904, "b": 10.258, "c": 10.716}, "sites": [["Ca", "8l", 0, 0.3109, 0.2483], ["Ca", "8m", 0.2058, 0, 0.1662], ["Ca", "8n", 0.2673, 0.3271, 0], ["Ag", "4g", 0, 0.1498, 0], ["Ag", "4i", 0, 0, 0.372], ["Au", "2b", 0, 0.5, 0.5], ["Au", "2d", 0.5, 0, 0.5]], "relaxed_in": "r²SCAN", "starting_structure": "a calculated one from the Alexandria database"}, "values": {"sites": {"Au1": {"isomer_shift_mm_per_s": null, "quadrupole_splitting_mm_per_s": -0.65, "Vzz_1e21_V_per_m2": -5.87, "asymmetry": 0.5, "Vzz_axis": "along a"}, "Au2": {"isomer_shift_mm_per_s": null, "quadrupole_splitting_mm_per_s": -1.01, "Vzz_1e21_V_per_m2": -8.92, "asymmetry": 0.65, "Vzz_axis": "along c"}}}, "ground_state": {"method": "r²SCAN", "program": "dft", "energy_above_hull_meV_per_atom": 74, "magnetic_order": "none"}, "notes_on_the_results": {"notes": ["The parameters are for atoms at rest. Velocities are for the γ ray of 77.3 keV. The splitting has the sign of eQVzz, for the ground level's tabulated quadrupole moment Q of +547 mb (Stone, IAEA, INDC(NDS)-0833, 2021). A site's number counts its element's sites in the structure's order.", "At Au1 the isomer shift comes out as +4.61 mm/s.", "At Au1, a coarser mesh of k-points changes the quadrupole splitting by 0.05 mm/s.", "At Au2 the isomer shift comes out as +5.78 mm/s.", "By Löwdin's projections in the DFT code, Au1's d orbitals hold 9.73 electrons, and dxy + dx²−y² − (dxz + dyz)/2 − dz² is 0.00, with z along the axis of Vzz; Au2's d orbitals hold 9.71 electrons, and dxy + dx²−y² − (dxz + dyz)/2 − dz² is 0.00, with z along the axis of Vzz. These counts move charge from anions to cations, so they compare only between sites with like neighbours, and to about 0.03 electron. A positive imbalance makes Vzz more positive, but uneven p orbitals, which aren't counted, often outweigh it.", "The isomer shift is against a source in Pt, from the density at the nucleus by a straight line that is fitted to the measured shifts of 12 sites. It misses those by nearly a fifth of their range, so the shift isn't given as a value."]}, "run_times": {"this_property": ["r²SCAN single point with electric field gradients (18 atoms, 7×7×7 k-mesh): 3.2 min on 4 vCPUs (Intel Xeon).", "r²SCAN single point with electric field gradients on a coarser k-mesh as a check (18 atoms, 192 k-points): 2.8 min on 4 vCPUs (Intel Xeon).", "r²SCAN single point (18 atoms, 192 k-points, spin-polarised): 2.6 min on 16 vCPUs (Intel Xeon).", "Together these used 66 vCPU-minutes."]}}